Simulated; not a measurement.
{"formula": "Hf3O3N2", "space_group": "Cm", "property": "surface energy and band edges", "of": {"face": "(2 0 -1)", "terminations": ["O, with Hf at 0.75 Å beneath it as cut", "O, with Hf at 0.79 Å beneath it as cut"]}, "method": {"name": "r²SCAN on a slab", "program": "dft"}, "notes": ["The cut isn't flat, but goes round some atoms.", "The cut breaks 10.6 Hf–O (2.05 to 2.27 Å) and 2.1 Hf–N (2.18 Å) bonds per nm², for the two new faces together.", "The slab's two sides differ, so its energy and stress are their means, and any pair of numbers is in the order of the terminations.", "The slab is bare and stoichiometric. A learned potential (PET-OMat) chose its cut.", "The values leave out spin–orbit coupling.", "The remaining notes are on the crystal's structure and ground state.", "The gap in r²SCAN is typically 20 to 30% too narrow, by our tests."], "caution": "Some of these results are doubtful; see the notes after them.", "values": {"mean_surface_energy_J_per_m2": null, "ionisation_energy_eV": null, "electron_affinity_eV": null}, "structure": {"cell": {"a": 10.465, "b": 4.037, "c": 10.541, "beta": 90.37}, "sites": [["Hf", "2a", 0, 0, 0], ["Hf", "2a", 0.0023, 0, 0.378], ["Hf", "2a", 0.0527, 0, 0.6809], ["Hf", "2a", 0.6686, 0, 0.1891], ["Hf", "2a", 0.7135, 0, 0.5004], ["Hf", "2a", 0.7164, 0, 0.8716], ["O", "2a", 0.1076, 0, 0.1846], ["O", "2a", 0.1689, 0, 0.866], ["O", "2a", 0.8147, 0, 0.3211], ["O", "2a", 0.8191, 0, 0.0563], ["O", "2a", 0.9043, 0, 0.5531], ["O", "2a", 0.9083, 0, 0.8248], ["N", "2a", 0.1591, 0, 0.5114], ["N", "2a", 0.5565, 0, 0.3553], ["N", "2a", 0.5621, 0, 0.0102], ["N", "2a", 0.6225, 0, 0.6931]], "relaxed_in": "r²SCAN", "starting_structure": "a calculated one from the Alexandria database", "slab": {"atoms": 80, "thickness_A": 23.5, "surface_cell": {"a": 4.04, "b": 11.91, "gamma": 80.2}}}, "ground_state": {"method": "r²SCAN", "program": "dft", "energy_above_hull_meV_per_atom": 20, "magnetic_order": "none"}, "notes_on_the_results": {"notes": ["As cut, the slab has an electric field inside, from a polar cut or from charge that passes between its sides, and it wasn't relaxed. Another termination of this face needn't have one. Such a field tilts a slab's levels, and makes its energy depend on its thickness. So its figures are unreliable, and none is given as a value.", "The remaining notes are on the crystal's structure and ground state.", "The crystal lies 20 meV per atom above another structure of this formula, one from our own calculations in space group Cmc2_1."], "on_the_method": {"known_error": "None applies, since it gives no value."}}, "run_times": {"this_property": ["The learned potential PET-OMat, first guess at the structure, which DFT may not use (16 atoms): 9 s on 4 vCPUs (AMD EPYC).", "The learned potential PET-OMat, screening and relaxations of candidate slabs, 5 runs (at most 128 atoms): from 41 s (1 face) to 6.6 min (17 faces) on 16 vCPUs, summing to 13 min.", "r²SCAN relaxation in a fixed cell, 2 runs (4 k-points, cell with vacuum): 80 s (96 atoms, 7 steps) and 2.0 min (144 atoms, 6 steps) on 16 vCPUs (AMD EPYC).", "r²SCAN single point, 15 runs: from 20 s (32 atoms, 25 k-points, cell with vacuum) to 12 min (80 atoms, 70 k-points, cell with vacuum) on 16 vCPUs (AMD EPYC), summing to 36 min.", "r²SCAN single point, 5 runs (16 atoms): from 9 s (48 k-points) to 25 s (60 k-points) on 4 vCPUs (AMD EPYC), summing to 79 s.", "r²SCAN single point with band energies (144 atoms, 4 k-points, bands at 14 k-points, cell with vacuum): 5.6 min on 16 vCPUs (AMD EPYC).", "r²SCAN single point with band energies, 2 runs (16 atoms, bands at 1 k-point): 7 s (24 k-points) and 8 s (30 k-points) on 4 vCPUs (AMD EPYC).", "HSE06 single point with band energies (16 atoms, 24 k-points, bands at 3 k-points): 27 s on 16 vCPUs (AMD EPYC).", "HSE06 single point (96 atoms, 4 k-points, cell with vacuum): 5.4 min on 16 vCPUs (AMD EPYC).", "Together these used 17 vCPU-hours.", "These runs were for 5 cuts of its faces together."]}}